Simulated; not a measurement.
{"formula": "ZrHTeBr", "space_group": "R3m", "property": "spin–orbit splittings at the band edges", "method": {"name": "r²SCAN with spin–orbit coupling", "program": "dft", "known_error": "In our tests on 11 semiconductors with no atom heavier than tellurium, r²SCAN's split-off energies were typically 5% under the measured ones (in Carrier and Wei, arXiv:cond-mat/0403409), while its gaps are usually too narrow, and its spin splittings have had only one test against measurement (Sakano et al., arXiv:1205.3005)."}, "notes": ["The bands, and so the gap, were made self-consistent with spin–orbit coupling, with no atom moved.", "Coordinates of k are in the reciprocal axes of the conventional cell.", "The remaining notes are on the crystal's structure and ground state.", "The gap in r²SCAN+rVV10 is typically 20 to 30% too narrow, by our tests.", "With spin–orbit coupling a gap in r²SCAN+rVV10 is usually too narrow, so it needn't be nearer the real one than the gap without."], "values": {"r²SCAN_gap_without_the_coupling_eV": 1.64, "r²SCAN_gap_with_the_coupling_eV": 1.45, "valence_top_at": "near k = (0.05, 0.06, 1.47)", "conduction_bottom_at": "near k = (0.15, 0.15, 0.03)", "valence_spin_splitting_meV": 200, "conduction_spin_splitting_meV": 41}, "structure": {"cell": {"a": 3.676, "c": 21.736}, "sites": [["Zr", "3a", 0, 0, 0], ["H", "3a", 0, 0, 0.3329], ["Te", "3a", 0, 0, 0.7572], ["Br", "3a", 0, 0, 0.5802]], "relaxed_in": "r²SCAN+rVV10", "starting_structure": "a calculated one from the Alexandria database"}, "ground_state": {"method": "r²SCAN+rVV10", "program": "dft", "energy_above_hull_meV_per_atom": 0, "magnetic_order": "none"}, "notes_on_the_results": {"notes": ["Without the coupling, neither edge is a threefold level that lies clear of the other bands, so no split-off energy is given.", "Spins at the valence edge: the band's two branches lie 201 meV apart. The edge lies 0.178 Å⁻¹ from the zone-boundary point k = (0, 0, 1.5), where time reversal makes them meet, and 334 meV higher than the band there. That is more than the splitting, so the edge has been moved by something else, and no linear coefficient describes it.", "Spins at the conduction edge: the band's two branches lie 41 meV apart. The edge is a valley away from the k-points at which time reversal makes them meet, so it has no linear coefficient."]}, "run_times": {"this_property": ["r²SCAN single point, 2 runs (4 atoms): 5 s (108 k-points) and 7 s (500 k-points) on 4 vCPUs (AMD EPYC).", "r²SCAN single point with band energies, 4 runs (4 atoms, 108 k-points): from 5 s (bands at 19 k-points) to 8 s (bands at 96 k-points) on 4 vCPUs (AMD EPYC), summing to 24 s.", "r²SCAN+SOC single point with band energies (4 atoms, 108 k-points, with a search for the band edges over many further k-points): 14 s on 4 vCPUs (AMD EPYC).", "Together these used 3.3 vCPU-minutes."]}}